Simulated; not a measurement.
{"material": "A free film of tetragonal (P4₂/nmc) Hf0.5Zr0.5O2 with (101) faces, 3 layers of cations thick, at its crystal's own lattice, with 4 × (O replaced by 2 F) on each face of the cell", "series": ["A free film of tetragonal (P4₂/nmc) Hf0.5Zr0.5O2 with (101) faces, 3 layers of cations thick, at its crystal's own lattice, with both faces ended alike. What changes is the ending.", "A free film of tetragonal (P4₂/nmc) Hf0.5Zr0.5O2 with (101) faces, at its crystal's own lattice, with 4 × (O replaced by 2 F) on each face of the cell. What changes is the thickness.", "A free film of a compound in the phase tetragonal (P4₂/nmc) with (101) faces, 3 layers of cations thick, at its crystal's own lattice, with 4 × (O replaced by 2 F) on each face of the cell. What changes is the compound.", "A free film of Hf0.5Zr0.5O2 with faces that come from the fluorite cube's {111}, 3 layers of cations thick, at its crystal's own lattice, with 4 × (O replaced by 2 F) on each face of the cell. What changes is the phase and its face."], "method": "Plane-wave PAW DFT in VASP 6.6.1, with static nuclei and a 600 eV cutoff, on a neutral periodic film of Hf6Zr6O16F16 with 14 Å of vacuum and a dipole correction. It was cut from the crystal's r²SCAN+rVV10 structure (indexed on a cell of 3.580, 3.580 and 5.181 Å at 90.0°, 90.0° and 90.0°), with a face of 7.159 × 7.243 Å at 60.4°. Hf and Zr fill alternate planes, which cross the film. Energies are on a 1×2 k-mesh that is shifted off Γ. Levels are on a 2×2 one with Γ, which can miss a band's edge, and so are HSE06's energies, as differences from r²SCAN+rVV10's. One-shot HSE06 is HSE06's energy and levels on r²SCAN+rVV10's orbitals, without self-consistency. There is no vibrational energy, substrate or electrode. The learned potential PET-MAD, with an electrostatic term of ours, relaxed 1576 arrangements of a face on 1 cut of the crystal, with the inside held, and then 95 whole films. It also relaxed 48 starts made from the forms that like films take at another thickness or strain, in a smaller cell or in a like compound, or from its own with Hf and Zr exchanged. This film comes from such a start. With steps from PET-MAD, r²SCAN+rVV10 relaxed 11 structures, and this is the lowest that keeps the phase. The others ended +0.15, -0.33, -0.33, +0.49, +0.50, +0.53, +0.63, +0.75, +0.76 and +2.28 eV from it. No larger cell was searched, and no other phase unless this film or a like one fell into it. Every atom was free, with no symmetry. The other functionals' values are single points on that structure and on its crystal's. By our own marks, a film keeps its phase if at most a twentieth of its middle layers' bonds break, as few are new, and as vectors they lie within 0.3 Å of the crystal's on average, and keep 40% of the differences between their lengths. A bond that moves by over 1.2 Å counts as broken.", "known_errors": ["We have no measured energy for this sort of ending.", "The crystals' ionisation energies in HSE06, one-shot or self-consistent, against 9 from photoemission on oxides and GaN: 7% off on average (our mark is 10%), and 3 are too large in size; the changes between them are 71% off (mark 50%), and 24 of 27 go the right way. This missed our marks.", "A search with twice the effort, from another seed, found a lower form, by over 0.02 J/m², in 3 of 34 films with an ending or moved ions that keep their phase. The largest gain was 0.09 J/m², or 8% of their mean surface energy.", "The records give the forms so found, but a film with no such start may have missed as much.", "In PBEsol, Quantum ESPRESSO's energies for each area differ from VASP's by 1.1% on average, in 82 of our bare films.", "On average over the 306 of our bare Hf0.5Zr0.5O2 films that had both, one-shot HSE06 differs from self-consistent HSE06 by 0.2% in the energy for each area, +0.05 eV (+0.6%) in the ionisation energy and +0.13 eV (+2.4%) in the gap."], "doubts": ["Some of these results are doubtful; see the notes after them."], "thickness_at_the_crystal's_density_nm": 0.88, "r²SCAN+rVV10_phase": "Of the 48 bonds that its middle has as cut, it has broken 2, and it has made 0 new. As vectors they lie 0.24 Å from the crystal's, and have 118% of the differences between their lengths. The coordination there is 6.6. So it keeps its phase. It is only metastable, as another film that was found lies 0.33 eV a cell (28 meV per cation) lower in r²SCAN+rVV10, at the same lattice. Of the 48 bonds that that one's middle has as cut, it has broken 5, and it has made 0 new. As vectors they lie 0.29 Å from the crystal's, and have 132% of the differences between their lengths. The coordination there is 6.1. So it has left its phase, as it was cut. Of the compound's crystals that we calculated, each turned and strained to fit, the nearest to its middle is tetragonal (P4₂/nmc), with the atoms a root-mean-square 0.28 Å off, and the next is polar orthorhombic (Pca2₁), at 0.30 Å. That is no close fit.", "energies": {"about": "The film's energy over that of its crystal and the gases, for the area of its two faces, so it's their mean. The cell takes up 16 HF and gives off 8 H2O, as free molecules at 0 K.", "surface_energy_J_per_m2": {"r²SCAN+rVV10": -1.109, "r²SCAN": -1.3, "PBEsol": -1.064, "LDA": -1.148, "one-shot HSE06": -1.193, "HSE06": -1.199}, "the_compound's_usual_phase": "monoclinic (P2₁/c)", "the_film's_energy_over_that_phase's_crystal_and_the_gases_meV_per_cation": {"r²SCAN+rVV10": -425.1, "r²SCAN": -495.4, "PBEsol": -392.1, "LDA": -453.9, "one-shot HSE06": -433.8, "HSE06": -437.3}, "its_own_crystal's_part_of_that_meV_per_cation": {"r²SCAN+rVV10": 94.9, "r²SCAN": 114.1, "PBEsol": 106.6, "LDA": 84.7, "one-shot HSE06": 125.9, "HSE06": 124.8}, "coverage": "8.87 × (O replaced by 2 F) per nm²", "energy_of_the_change_from_the_bare_film_eV": {"for": "each (O replaced by 2 F)", "r²SCAN+rVV10": -1.831, "r²SCAN": -1.804, "PBEsol": -1.598, "LDA": -1.819, "one-shot HSE06": -1.662, "HSE06": -1.664, "methods_agree_on_the_sign": "yes"}}, "r²SCAN+rVV10_stress": {"about": "The film's stress beyond its crystal's, as the mean of its two faces. It's positive where a face would shrink, and x is along the cell's first axis.", "surface_stress_N_per_m": {"xx": -1.14, "yy": -1.42, "xy": -0.39}}, "levels_eV": {"the_top's_vacuum_over_the_bottom's": {"r²SCAN+rVV10": -0.11, "r²SCAN": -0.11, "PBEsol": -0.09, "LDA": -0.1, "HSE06": -0.13}, "about_the_edges": "Against the vacuum beside each face. The film's own edges are its last filled and first empty levels, wherever in the film they lie. The crystal's edges are those of the bulk, placed by the mean potential at the middle layers' cations, so they leave out surface states and confinement.", "the_film's_own_edges": {"r²SCAN+rVV10": {"top": {"ionisation_energy": 9.05, "electron_affinity": 4.02}, "bottom": {"ionisation_energy": 9.16, "electron_affinity": 4.14}, "gap": 5.03}, "one-shot HSE06": {"top": {"ionisation_energy": 9.8, "electron_affinity": 3.47}, "bottom": {"ionisation_energy": 9.92, "electron_affinity": 3.59}, "gap": 6.33}, "HSE06": {"top": {"ionisation_energy": 9.91, "electron_affinity": 3.68}, "bottom": {"ionisation_energy": 10.03, "electron_affinity": 3.81}, "gap": 6.23}}, "the_crystal's_edges": {"r²SCAN+rVV10": {"top": {"ionisation_energy": 8.99, "electron_affinity": 4.17}, "bottom": {"ionisation_energy": 9.11, "electron_affinity": 4.28}, "gap": 4.82}, "one-shot HSE06": {"top": {"ionisation_energy": 9.69, "electron_affinity": 3.66}, "bottom": {"ionisation_energy": 9.81, "electron_affinity": 3.78}, "gap": 6.03}, "HSE06": {"top": {"ionisation_energy": 9.81, "electron_affinity": 3.87}, "bottom": {"ionisation_energy": 9.94, "electron_affinity": 4.0}, "gap": 5.94}}, "change_in_the_crystal's_ionisation_energy_from_the_bare_film_as_the_faces'_mean": {"r²SCAN+rVV10": 1.39, "one-shot HSE06": 1.39, "HSE06": 1.56, "methods_agree_on_the_sign": "yes"}}, "r²SCAN+rVV10_structure": {"about": "Coordinations are Hoppe's effective ones, with their weighted bond lengths. An anion's charge is Bader's, with its hydrogens'. A face's anions are those down to 1.2 Å under its outer layer of cations.", "space_group_within_0.05_A": "P1", "its_cut_leaves_two_like_faces": true, "the_crystal": {"coordination": 6.7, "bond_A": 2.15, "bader_charge_e": 2.68, "anions": ["8 O on 4 cations at 2.22 Å, -1.34 e"]}, "layers_of_cations_from_the_top": {"coordination": [6.2, 6.6, 6.2], "bond_A": [2.076, 2.127, 2.081], "bader_charge_e": [2.75, 2.69, 2.74]}, "each_face's_anions_and_any_foreign_ones_inside": {"top": ["2 F on 1 cation at 1.89 Å, -0.67 e", "5 F on 2 cations at 2.13 Å, -0.75 e", "1 F on 3 cations at 2.29 Å, -0.78 e", "2 O on 3 cations at 2.08 Å, -1.29 e", "1 O on 4 cations at 2.21 Å, -1.34 e"], "bottom": ["2 F on 1 cation at 1.89 Å, -0.66 e", "5 F on 2 cations at 2.13 Å, -0.75 e", "1 F on 3 cations at 2.19 Å, -0.77 e", "2 O on 3 cations at 2.08 Å, -1.27 e", "2 O on 4 cations at 2.24 Å, -1.32 e"]}, "cell_A": [[7.159, 0.0, 0.0], [3.58, 6.297, 0.0], [0.0, 0.0, 26.2]], "fractional_positions": {"F": "0.2047 0.7527 0.7324; 0.6989 0.3806 0.7142; 0.8000 0.9215 0.7044; 0.3192 0.4050 0.6730; 0.9209 0.6153 0.6389; 0.3907 0.7029 0.6371; 0.5271 0.0405 0.6240; 0.1353 0.2572 0.5890; 0.6075 0.2588 0.4292; 0.7406 0.9589 0.3643; 0.8556 0.2849 0.3633; 0.3358 0.3554 0.3608; 0.9396 0.5734 0.3188; 0.4542 0.0574 0.2909; 0.5593 0.6005 0.2865; 0.0455 0.2030 0.2676", "Zr": "0.6532 0.2087 0.6673; 0.9508 0.5662 0.5560; 0.4461 0.5852 0.5540; 0.8091 0.8937 0.4414; 0.2861 0.8970 0.4381; 0.1440 0.2390 0.3317", "Hf": "0.1099 0.7352 0.6662; 0.9500 0.0751 0.5607; 0.4572 0.0531 0.5468; 0.8112 0.3965 0.4439; 0.2792 0.4264 0.4425; 0.6128 0.7782 0.3296", "O": "0.9653 0.0358 0.6377; 0.6347 0.3147 0.5947; 0.1285 0.7080 0.5773; 0.6332 0.7233 0.5625; 0.2531 0.9405 0.5304; 0.7746 0.9613 0.5290; 0.8459 0.3547 0.5221; 0.3225 0.3665 0.5214; 0.9443 0.5983 0.4767; 0.4650 0.5956 0.4744; 0.4912 0.0032 0.4663; 0.9667 0.0576 0.4572; 0.1272 0.2681 0.4212; 0.1357 0.7124 0.4141; 0.6721 0.6738 0.4025; 0.3069 0.9375 0.3613"}}, "notes_on_the_results": {"doubts": ["It was cut through a plane of cations, which left at least one face grooved or stepped, with its outer plane only partly filled. Its layers here are equal groups of cations in order of their heights as cut, and one may span two planes. It's so thin that our marks say little about its phase.", "It lies on another cut of the crystal than the one that breaks the fewest bonds, on which it ended higher or left its phase. Like films may lie on either cut, and a difference between them can be mainly due to that.", "The bare film that its change counts from lies on another cut of the crystal, so that change includes rearranging the film from one cut to the other.", "The bare film that its change counts from is only metastable, 0.02 J/m² over one that has left the phase, in r²SCAN+rVV10.", "No barrier towards the lower film was calculated, so this one may only rest on a shoulder on the way there."]}, "run_times": ["a search of the faces with the learned potential PET-MAD, 5 runs (36 to 44 atoms): 328 to 792 s each on 16 vCPUs (AMD EPYC, Intel Xeon).", "relaxations with the learned potential PET-MAD, 8 runs (36 to 44 atoms): 47 to 165 s each on 8 vCPUs (AMD EPYC, Intel Xeon).", "a film's PBEsol single point in Quantum ESPRESSO (36 atoms): 204 s on 16 vCPUs (AMD EPYC).", "a crystal's PBEsol single point in Quantum ESPRESSO (12 atoms): 86 s on 8 vCPUs (AMD EPYC)."]}